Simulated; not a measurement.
{"formula": "Tl2MnU2Se6", "space_group": "C2/m", "property": "magnetic ground state among collinear orders", "method": {"name": "r²SCAN+rVV10", "program": "dft", "known_error": "On compounds of Ce, Yb and the actinides in our tests, it told rightly whether a magnet has a net moment or is an antiferromagnet in 29 of 41, and gave moments to 30 of 43 that have no magnetic order. Its competing phases and elements may have used any of our builds. Put on one zero, their energies agreed within 0.13 meV per atom in nine of ten, but about one magnetic run in fifty ended in another state."}, "notes": ["The moments are spins alone, and a site's is that within a sphere whose radius is about 0.4 of its atom's shortest bond.", "A label such as Se1 counts that element's sites, in the structure's order.", "The values with spin–orbit coupling rest on a further run, with no atom moved and the spins started along c. All the others leave it out. A small change in an actinide's spin doesn't show that the coupling matters little.", "The polarisation is averaged over about 0.1 eV.", "A partly filled 5f shell has several states in r²SCAN, and a calculation can end in one that is up to 0.1 eV per atom above the lowest, with another gap and another ranking of the magnetic orders.", "The moments on uranium are the spins alone, without the orbital moment, which opposes the spin and is usually as large or larger. The real moments on uranium, and their order, may be quite different, or they may vanish.", "Without a U, r²SCAN+rVV10 can turn an insulating sulfide or selenide with moments into a metal, as r²SCAN did GaV₄S₈ in our tests, though most such metals had no gap in HSE06 either.", "r²SCAN+rVV10 can give a metal moments that are too large, or that the real one lacks, and can choose the wrong order."], "caution": "Some of these results are doubtful; see the notes after them.", "structure": {"cell": {"a": 7.021, "b": 12.134, "c": 8.074, "beta": 106.98}, "sites": [["Tl", "4g", 0, 0.1676, 0], ["Mn", "2c", 0, 0, 0.5], ["U", "4h", 0, 0.3336, 0.5], ["Se", "4i", 0.2556, 0, 0.3023], ["Se", "8j", 0.2326, 0.1643, 0.7035]], "relaxed_in": "r²SCAN+rVV10", "starting_structure": "a calculated one from the Alexandria database"}, "values": {"magnetic_order": "ferromagnetic", "kind_of_order_is_decided_in_this_method": false, "net_moment_μB_per_formula_unit": 9.0, "magnetisation_T": 0.32, "site_moments_μB": {"Mn": 4.41, "U": 2.07, "Se1": -0.06, "Se2": -0.06}, "spin_polarisation_at_fermi_level_percent": 100, "whole_band_gap_of_the_insulating_spin_eV": 2.05, "with_spin_orbit": {"sizes_of_spin_moments_μB": {"Mn": 4.41, "U": 1.92}, "net_spin_moment_μB_per_formula_unit": 8.77}, "without_it_on_the_same_k_points": {"sizes_of_spin_moments_μB": {"Mn": 4.41, "U": 2.07}, "net_spin_moment_μB_per_formula_unit": 9.0}, "list_of_orders": [{"order": "parallel spins", "energy_meV_per_magnetic_atom": 0}, {"order": "spins opposed in none of the U–U pairs at 4.04 Å, none of the Mn–U pairs at 4.05 Å and all at 8.06 Å", "energy_meV_per_magnetic_atom": 1.3}, {"order": "spins opposed in none of the U–U pairs at 4.04 Å, all of the Mn–U pairs at 4.05 Å and none at 8.06 Å", "energy_meV_per_magnetic_atom": 21}, {"order": "Mn opposed to U (spins opposed in none of the U–U pairs at 4.04 Å, all of the Mn–U pairs at 4.05 Å and all at 8.06 Å)", "energy_meV_per_magnetic_atom": 24}, {"order": "spins opposed in all of the U–U pairs at 4.04 Å, 1/3 of the Mn–U pairs at 4.05 Å and half at 8.06 Å", "energy_meV_per_magnetic_atom": 30}]}, "ground_state": {"method": "r²SCAN+rVV10", "program": "dft", "energy_above_hull_meV_per_atom": 43}, "notes_on_the_results": {"notes": ["By their coarse meshes of k-points, the list's energies can be several meV off.", "The magnetic order is undecided, since the lowest states are too close to rank with confidence. One of them has opposed spins and no net moment, and the values are for another.", "This is the lowest state found from 12 collinear starts. The list's distances and energies, per Mn or U atom, are from rougher runs with fewer k-points, on the structure relaxed from parallel spins. With the full k-points, and relaxed only where that promised a gain, the best other state lies 1.3 meV per Mn or U atom higher. The list leaves out further states, from +31 up.", "It is a half-metal, with its gap in the minority spin. r²SCAN puts the filled 5f levels of uranium too high and the empty ones too low, which can close a gap, and then makes its magnetic order and spin polarisation unreliable."]}}